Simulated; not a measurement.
{"formula": "Rb3K3Te2S4", "space_group": "P-62m", "property": "relaxed structure and formation energy", "method": {"name": "r²SCAN+rVV10", "program": "dft"}, "notes": ["A learned potential took the relaxation's first steps, and DFT finished it. No distortion of lower symmetry was looked for, except any that an order of spins or orbitals brings, so the crystal may be unstable against one.", "The values with spin–orbit coupling rest on a further run, with no atom moved. All the others leave it out.", "The hull is built from a list of measured and predicted phases of these elements, in the same method. Most of those were relaxed by a learned potential and then loosely by DFT, which in a few left the potential's cell as it was.", "The formation energy is relative to bcc Rb, bcc K, trigonal Te and orthorhombic S₈.", "Our list of phases has no other structure of this formula, so none was compared.", "Without spin–orbit coupling, a narrow gap in r²SCAN+rVV10 of a compound of Sb, Te, Hg or Tl can be too wide as well as too narrow.", "With spin–orbit coupling a gap in r²SCAN+rVV10 is usually too narrow, so it needn't be nearer the real one than the gap without."], "values": {"formation_energy_eV_per_atom": -1.064, "energy_above_hull_meV_per_atom": 30, "cohesive_energy_eV_per_atom": 2.94, "band_gap_eV": 0.7, "gap_is_direct": false, "least_direct_gap_eV": 1.1, "density_g_per_cm3": 2.92, "volume_Å3_per_atom": 35.94, "magnetic_order": "none", "formation_energy_with_spin_orbit_eV_per_atom": -1.062, "band_gap_with_spin_orbit_eV": 0.52, "least_direct_gap_with_spin_orbit_eV": 1.13, "dimensions_of_bonding": 3, "is_polar": false, "nearest_neighbours_Å": {"S–S": 2.14, "Te–Te": 2.78, "K–S": 3.14, "Rb–S": 3.46}, "neighbours": {"Rb": "4 S at 3.46 Å and 2 Te at 3.68 Å", "K": "4 S at 3.14 Å and 2 Te at 3.49 Å", "Te": "1 Te at 2.78 Å, 3 K at 3.49 Å and 3 Rb at 3.68 Å", "S": "1 S at 2.14 Å, 3 K at 3.14 Å and 3 Rb at 3.46 Å"}, "lowest_mixture_of_other_formulas": [{"formula": "Rb2TeS2", "space_group": "Cmc2_1", "share_of_atoms": 0.417, "formation_energy_eV_per_atom": -0.995, "structure_is_by_analogy": true}, {"formula": "K2S2", "space_group": "P-62m", "share_of_atoms": 0.333, "formation_energy_eV_per_atom": -1.119, "structure_is_from": "the Materials Project"}, {"formula": "RbKTe", "space_group": "Pnma", "share_of_atoms": 0.25, "formation_energy_eV_per_atom": -1.225, "structure_is_by_analogy": true}], "energy_above_that_mixture_meV_per_atom": 30}, "structure": {"cell": {"a": 8.91, "c": 6.272}, "sites": [["Rb", "3f", 0.382, 0, 0], ["K", "3g", 0.6614, 0, 0.5], ["Te", "2e", 0, 0, 0.2218], ["S", "4h", "1/3", "2/3", 0.3293]], "relaxed_in": "r²SCAN+rVV10", "before_relaxation": {"source": "a calculated one from the Open Quantum Materials Database", "space_group": "P-62m", "cell": {"a": 9.133, "c": 6.189}, "sites": [["Rb", "3f", 0.3689, 0, 0], ["K", "3g", 0.6517, 0, 0.5], ["Te", "2e", 0, 0, 0.2678], ["S", "4h", "1/3", "2/3", 0.3266]]}}, "notes_on_the_results": {"notes": ["No moments survive from a start with parallel spins.", "The band gap is indirect, from Γ to A. The least direct gap lies at A."], "on_the_method": {"known_error": "On compounds with a large volume per atom in our tests, it missed measured formation enthalpies by 0.06 eV per atom and volumes by 1.7% on average. Its competing phases and elements may have used any of our builds. Put on one zero, their energies agreed within 0.13 meV per atom in nine of ten, but about one magnetic run in fifty ended in another state."}}, "run_times": {"relaxation_and_ground_state": ["The learned potential PET-MAD, first guess at the structure, which DFT may not use (12 atoms): 12 s on 4 vCPUs (AMD EPYC).", "r²SCAN+rVV10 single point, 2 runs (12 atoms, 36 k-points): 22 s and 27 s (spin-polarised) on 4 vCPUs (Intel Xeon).", "r²SCAN+rVV10 relaxation, 2 runs (12 atoms): 17 s (150 k-points, 5 steps) and 29 s (80 k-points, 11 steps) on 16 vCPUs (Intel Xeon).", "r²SCAN+rVV10 single point with band energies (12 atoms, 80 k-points, bands at 47 k-points): 14 s on 16 vCPUs (Intel Xeon).", "r²SCAN+rVV10 single point with band energies (12 atoms, 80 k-points, bands at 12 k-points): 31 s on 4 vCPUs (Intel Xeon).", "r²SCAN+rVV10+SOC single point with band energies, 2 runs (12 atoms, 36 k-points): 21 s (bands at 8 k-points) and 28 s (with a search for the band edges over many further k-points) on 16 vCPUs (Intel Xeon).", "Together these used 35 vCPU-minutes."]}}